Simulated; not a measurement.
{"formula": "Ba3SiO5", "space_group": "I4/mcm", "property": "point defect", "of": {"defect": "interstitial Si"}, "method": {"name": "r²SCAN supercell at one k-point, searched from several starting structures in PBEsol, corrected for its size, and set against HSE06's band edges", "program": "VASP 6.6.1, with our DFT code for the band edges and the permittivity, and pydefect 0.10.1 for the correction", "known_error": "This sort of defect wasn't checked systematically, but donors' levels deeper than 0.1 eV were 0.4 eV from measured ones on average, and anion vacancies' 0.6 eV; formation energies were 0.5 eV off for Schottky and Frenkel pairs, nearly all in halides, and a like calculation of neutral oxygen vacancies was 0.8 eV off."}, "notes": ["Charges from +4 to −4 were calculated, in a supercell of 72 atoms whose images lie 10.3 Å apart. There, at one mean-value k-point, away from Γ, VASP relaxed 30 defect structures with PBEsol, and then, with r²SCAN, the best at each charge that the defect held. A relaxation stops, often at its first step in the second functional, once it is predicted to gain under 4 meV more in the first or 8 meV in the second, and that gain is counted. One that runs out of steps may have up to 50 meV left. The size correction (after Kumagai and Oba) uses a static permittivity of 20 to 28 by axis.", "Each charge's spin was chosen in PBEsol, at a k-point that splits degenerate levels, so a higher one may be the true one. Only its likeliest places were calculated, so a lower one may have been missed. Only the nearest neighbours are listed, so longer bonds may be left out.", "The remaining notes are on the crystal's structure and ground state.", "The gap in r²SCAN is typically 20 to 30% too narrow, by our tests."], "caution": "Some of these results are doubtful; see the notes after them.", "values": {"stable_charges": null, "transition_levels": null, "formation_energy_with_fermi_level_at_valence_band_top_eV": null, "formation_energy_with_fermi_level_in_mid_gap_eV": null}, "structure": {"cell": {"a": 7.299, "c": 11.273}, "sites": [["Ba", "4a", 0, 0, 0.25], ["Ba", "8h", 0.1824, 0.6824, 0], ["Si", "4b", 0, 0.5, 0.25], ["O", "4c", 0, 0, 0], ["O", "16l", 0.1272, 0.6272, 0.3373]], "relaxed_in": "r²SCAN", "starting_structure": "a measured one from the Crystallography Open Database"}, "ground_state": {"method": "r²SCAN", "program": "our DFT code", "energy_above_hull_meV_per_atom": 0, "magnetic_order": "none"}, "notes_on_the_results": {"notes": ["The band edges are HSE06's, by our DFT code, 5.0 eV apart. Aligned by the mean electrostatic potential, HSE06's valence-band top lies 0.76 eV below r²SCAN's, and its conduction-band bottom 0.37 eV above r²SCAN's, whose gap is 3.89 eV with the supercell's settings. Unless it is said below, a deep level stays put while those edges move, so its depth changes by that edge's shift.", "The defect's levels aren't settled, since at a charge of −4 a run didn't finish or didn't settle.", "The study goes on without counting those runs of the defect, so none of the numbers below is settled. That leaves no calculated state at a charge of −4, though one there may be stable. It may lie far lower, so any formation energy below may be far too high, and any charge beyond those that were calculated is a guess. As the Fermi level rises through the gap, the defect's charge goes from +4 to +2, then −1, then −2, then −3. (+4/+2) lies 1.89 eV above the valence-band top and 3.13 eV below the conduction-band bottom. It takes more than one electron at once (negative U), and there the charge +3 lies 0.46 eV higher. (+2/−1) lies 3.17 eV above the valence-band top and 1.84 eV below the conduction-band bottom. It takes more than one electron at once, but there the charge +1 lies 0.01 eV higher and 0 lies 0.03 eV higher, so near that a negative U isn't shown. (−1/−2) lies 4.09 eV above the valence-band top and 0.93 eV below the conduction-band bottom. (−2/−3) lies 4.88 eV above the valence-band top and 0.13 eV below the conduction-band bottom.", "At a charge of +2, it has 3 O at 1.68 to 1.75 Å, and one O atom has moved 1.4 Å off its site. At a charge of +4, it has 4 O at 1.59 to 1.69 Å, and 2 O atoms have moved 1.5 to 1.8 Å off their sites. At a charge of −1, with one unpaired electron and 41% of the atoms' spin on one Si, it has 1 O at 1.65 Å, and one O atom has moved 1.2 Å away from it. At a charge of −2, it has 1 O at 1.73 Å, and one O atom has moved 2.3 Å off its site. At a charge of −3, with one unpaired electron and 60% of the atoms' spin on three Ba, it has 1 O at 1.79 Å, and one O atom has moved 2.4 Å off its site.", "Formation energy, not settled: 5.15 eV with the Fermi level in mid-gap (−3.64 eV at the valence-band top and 3.58 eV at the conduction-band bottom), under the conditions of growth that favour the defect most, with a chemical potential, counted from the element at 0 K, of −1.01 eV for Si, in equilibrium with solid Ba₂SiO₄ from the Materials Project and solid Ba₃SiO from the Materials Project. Under the conditions that favour it least, it costs 8.65 eV more. Where the energy is below zero, the defect would form until it had moved the Fermi level.", "At a charge of +4 the defect can capture an electron from the conduction-band bottom, which frees 2.67 eV. Its luminescence isn't settled, since its levels aren't, so these numbers are only for information. The atoms then rearrange, by 35.5 amu^½ Å in mass-weighted distance, and give 1.91 eV to phonons, so the emission peaks at 0.76 eV. Of that relaxation, 0.45 eV is the correction for the cell's size, mostly for the ions' polarisation beyond it. The motion and its forces are only those within the cell. An atom moves by 1.5 Å or more, so that distance is too long if a like site lies nearer. By the forces that set off that motion, the phonons' mean energy is 22 meV, and so the Huang–Rhys factor is 88. That makes the band 0.48 eV wide at half its height in the cold, and 0.76 eV at 300 K. The two states' parabolas cross 0.07 eV up, which is the classical barrier to capture without light. Any error in HSE06's gap passes into these energies. This capture is at the level (+4/+3), 2.34 eV above the valence-band top and 2.67 eV below the conduction-band bottom. That isn't among the levels above, since the state at a charge of +3 misses being stable by 0.46 eV where it comes nearest. In that state, with one unpaired electron and 40% of the atoms' spin on one Si, it has 3 O at 1.61 to 1.65 Å, and 3 O atoms have moved 0.8 to 1.1 Å off their sites.", "At a charge of −4 at least one starting structure didn't settle, or rearranged the whole cell, and is left out. That near the conduction-band bottom, and at so high a charge, (−2/−3) may not lie in the gap at all, given the error of the correction for the cell's size."]}, "run_times": {"this_property": ["Our DFT code, r²SCAN single point (18 atoms, 32 k-points): 8 s on 4 vCPUs (AMD EPYC).", "Our DFT code, HSE06 single point with band energies (18 atoms, 16 k-points, bands at 1 k-point): 31 s on 16 vCPUs (AMD EPYC).", "Our DFT code, r²SCAN single point with band energies (18 atoms, 75 k-points, bands at 4 k-points): 6 s on 4 vCPUs (AMD EPYC).", "Our DFT code, r²SCAN DFPT Γ-point phonons, permittivity and Born charges with their ground state (18 atoms, 32 k-points, 32-point k-mesh for the density and further k-points of its own for the field's response): 26 s on 16 vCPUs (AMD EPYC).", "pydefect, finite-size charge corrections, 35 runs: 2 to 4 s each on 4 vCPUs, summing to 89 s.", "Its runs, timed or not, include those on the perfect crystal, and any on an element, but not those behind its hull of competing phases."]}}